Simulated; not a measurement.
{"step": "CH3C(O)CHC(CH2)O* + O* → CH2C(O)CHC(CH2)O* + OH*", "face": "Rh(211)", "about": "Part of a network of reactions for the thermal atomic layer deposition of Rh on itself. The slab was cut from the crystal at rev-vdW-DF2's lattice (a = 3.811 Å), and is 8.4 Å thick, with its lowest 50% of atoms held. It has (111) terraces three atoms wide, between (100) steps. In rev-vdW-DF2's tests of this slab with Cl, CO and an adatom, a finer k-mesh than the energies' moved an energy of adsorption by up to 0.02 eV (1.3%), a wider cell (where the site was the same) by 0.006 eV (0.4%), and more held layers by 0.03 eV (1.7%), where the percentages are of those energies' mean size. The clean slab has no moment in rev-vdW-DF2, but r²SCAN+rVV10 has a magnetic state that is 2 meV an atom lower, which isn't used.", "method": "Plane-wave PAW DFT in our DFT code. rev-vdW-DF2 made the structures and vibrations, from starts that learned potentials proposed, and r²SCAN+rVV10, optB88-vdW and RPBE are single points on those structures. optB88-vdW is close kin to rev-vdW-DF2, so their agreement shows little, and RPBE has no dispersion, so it binds large fragments too weakly. A star marks what is adsorbed. Each fragment is alone in its cell on a clean face, where a film that grows is crowded and rough. Energies are electronic, with no zero-point energy unless they say so. The slab is Rh72, with its lowest 36 atoms held, in a cell of 1.07 nm² by 25 Å, with a dipole correction. Its k-mesh is 2×2 shifted for structures and 3×3 for energies, which are extrapolated from a Gaussian smearing of 0.2 eV. Each energy had a search for lower electronic states. rev-vdW-DF2's also tested for a magnet, and the other methods have spin only where it found one. Wavenumbers are with the slab held still, so by the reduced mass the stretch of a bond to one of its atoms is too low, by up to about half where that atom is much the lighter. Reactants and products are each at their lowest found, and apart, from runs that aren't among those timed here. Atoms count as bonded within 1.22 times the sum of their covalent radii plus 0.1 Å, and hollows of different stacking aren't told apart.", "search": "The learned potential PET-MAD began 18 scans and 40 guesses with the bonds half made, and refined the lowest, which it also tried at 24 other places. Another learned potential climbed from 32 copies of the lowest tops. DFT tried 4 of the lowest paths, and a lower one may exist. Moves between sites and conformers are taken to be faster than the step. One calculator jumped between all these structures, which is the likely cause of any warning on its trajectory's energy.", "known_errors": ["Against 15 barriers of small molecules on Ru, Rh, Ir and NiAl, derived from measurements (three are those of functionals that match molecular beams, one of them RPBE), the mean absolute error was 0.41 eV (46% of the mean size) in rev-vdW-DF2, 0.50 (55%) in r²SCAN+rVV10, 0.35 (39%) in optB88-vdW and 0.16 (18%) in RPBE. On average rev-vdW-DF2 put the 7 from the gas 0.56 eV (77%) too low, the 5 splittings on the surface 0.29 eV (31%) too low and the 3 recombinations 0.28 eV (22%) too high. In rev-vdW-DF2, 29 differences between them of over 0.2 eV (0.87 on average) were 58% off, and 86% had the right sign. So rev-vdW-DF2 missed our pass mark (0.2 eV and 25%, with differences under 50% off and 85% right in sign). RPBE met it. Trends between faces are barely tested. No measured case had a halogen, a precursor or a large ligand, or was on Mo or a silicide.", "A random 162 steps were searched again on PET-MAD alone, about three times as hard and from another seed. In rev-vdW-DF2 its top was over 0.1 eV lower (about 14% of a typical barrier) in 24, and that much higher in 11. Only 10 of the lower ones were converged saddles that lead to the products, and those were at most 0.5 eV lower.", "As a test of the program alone, VASP made r²SCAN+rVV10 single points on the same structures for 1099 steps of smaller fragments without spin. Its barriers differed from our DFT code's by a mean 0.004 eV (0.6% of their mean size), and by at most 0.03."], "outcome": "The top is a saddle that was converged on DFT's forces, with a negative curvature along its mode. DFT relaxations from its two sides gave the structures before and after it. Those could stop at 0.05 eV/Å, so either may be a shelf and no true minimum.", "top_above_the_reactants_eV": {"rev-vdW-DF2": 0.93, "r²SCAN+rVV10": 0.95, "optB88-vdW": 0.93, "RPBE": 1.05, "range": "0.12 eV, 12% of their mean size (0.02 eV without RPBE)"}, "reaction_energy_eV": {"rev-vdW-DF2": -0.35, "r²SCAN+rVV10": -0.51, "optB88-vdW": -0.33, "RPBE": 0.04, "range": "0.55 eV, 179% of their mean size (0.18 eV without RPBE)", "signs": "differ, but only by RPBE's"}, "rates": {"about": "By transition-state theory, at kT/h over the highest in free energy of the top and the two sides, with no tunnelling, diffusion or count of equivalent paths. Where two fragments meet, a constant is per site, and is to be multiplied by both coverages. The adsorbate's atoms vibrate harmonically on a rigid slab, with imaginary modes and those under 50 cm⁻¹ raised to that, which understates the entropy of what is loosely bound.", "°C": [200, 300, 400], "forward": {"rev-vdW-DF2_zero_point_change_to_the_top_eV": -0.13, "rev-vdW-DF2_prefactor_over_the_top_at_300_°C_per_s": "1.5e+12", "log10_rate_constant_per_s": {"rev-vdW-DF2": [3.6, 5.1, 6.2], "r²SCAN+rVV10": [3.4, 5.0, 6.1], "optB88-vdW": [3.7, 5.2, 6.3], "RPBE": [2.4, 4.1, 5.4], "range": [1.3, 1.1, 0.9], "range_without_RPBE": [0.3, 0.2, 0.2]}}, "backward": {"rev-vdW-DF2_zero_point_change_to_the_top_eV": -0.12, "rev-vdW-DF2_prefactor_over_the_top_at_300_°C_per_s": "4.6e+12", "log10_rate_constant_per_s": {"rev-vdW-DF2": [0.3, 2.4, 4.0], "r²SCAN+rVV10": [-1.6, 0.9, 2.7], "optB88-vdW": [0.6, 2.7, 4.2], "RPBE": [3.2, 4.9, 6.1], "range": [4.8, 4.0, 3.4], "range_without_RPBE": [2.2, 1.8, 1.5]}}}, "in_rev-vdW-DF2": {"apart": {"CH3C(O)CHC(CH2)O*": "C to 1 Rh (×4); O to 1 Rh (×2)", "O*": "O to 2 Rh", "CH2C(O)CHC(CH2)O*": "C to 1 Rh (×3); O to 1 Rh (×2)", "OH*": "O to 2 Rh"}, "along_the_path": {"before": {"eV_against_the_top_on_the_structures_mesh": -0.72, "parting_C9–H11_Å": 1.1, "forming_H11–O14_Å": 2.26, "bonded": "C to 1 Rh (×3); O to 1 Rh (×2); O to 2 Rh"}, "top": {"eV_against_the_top_on_the_structures_mesh": 0.0, "parting_C9–H11_Å": 1.49, "forming_H11–O14_Å": 1.15, "bonded": "C to 1 Rh (×3); O to 1 Rh (×2); O to 2 Rh"}, "after": {"eV_against_the_top_on_the_structures_mesh": -0.09, "parting_C9–H11_Å": 2.04, "forming_H11–O14_Å": 1.0, "bonded": "C to 1 Rh (×3); O to 1 Rh (×2); O to 2 Rh"}}, "at_the_top": {"bonds_to_the_slab_Å": {"C1–Rh(s)": [2.12], "C4–Rh(s)": [2.51], "O5–Rh(s)": [2.02], "C6–Rh(s)": [2.13], "O13–Rh(s)": [2.07], "O14–Rh(s)": [1.98, 2.01]}, "own_bonds_Å": {"C1–C4": 1.44, "C4–O5": 1.31, "C4–C6": 1.48, "C6–C8": 1.49, "C8–C9": 1.41, "C8–O13": 1.29, "H11–O14": 1.15}, "bader_charge_e": -1.29, "bader_charges_e": {"C1": -0.12, "C4": 0.66, "O5": -1.02, "C6": -0.11, "C8": 0.73, "C9": -0.16, "O13": -1.04, "O14": -0.9}, "work_function_eV": {"clean": 5.15, "with_it": 5.06}, "d_band_centre_of_the_bonded_atoms_when_clean_eV": -1.69, "largest_move_of_a_slab_atom_Å": 0.14, "wavenumbers_cm-1": "973i 84 103 119 169 203 244 278 306 341 378 392 413 473 511 547 612 636 655 675 699 829 901 925 940 958 982 1003 1096 1164 1236 1271 1289 1344 1386 1408 1481 3000 3007 3019 3086 3110", "structure_Å": "C1 0.00 0.00 2.13; H2 0.67 0.71 2.63; H3 -1.04 0.02 2.46; C4 0.57 -1.30 1.86; O5 1.86 -1.49 1.98; C6 -0.30 -2.44 1.49; H7 -1.34 -2.27 1.78; C8 0.17 -3.81 1.85; C9 -0.60 -4.52 2.79; H10 -0.21 -5.48 3.14; H11 -1.80 -4.90 2.00; H12 -1.16 -3.93 3.53; O13 1.21 -4.35 1.30; O14 -2.69 -5.40 1.47; Rh(s) 0.12 0.38 0.05; Rh(s) 2.35 -1.32 0.03; Rh(s) -0.18 -2.18 -0.62; Rh(s) 1.89 -3.91 -0.61; Rh(s) -3.99 -4.75 0.09; Rh(s) -1.92 -6.53 0.04"}}, "run_times": ["a search for a fragment's poses with the learned potential PET-MAD (85 atoms): 964 s on 16 vCPUs (Intel Xeon).", "a search for a step's saddles with the learned potential PET-MAD (86 atoms): 1,313 s on 16 vCPUs (AMD EPYC).", "rev-vdW-DF2 search for a saddle and its ends in our DFT code, with the learned potential PET-MAD choosing the steps, 2 runs (86 atoms): 1,022 to 2,394 s each on 16 vCPUs (Intel Xeon).", "rev-vdW-DF2 relaxation of a slab in our DFT code (72 atoms): 34 s on 16 vCPUs (AMD EPYC).", "rev-vdW-DF2 single point on a slab in our DFT code, with a search for lower electronic states, 3 runs (72 to 86 atoms): 25 to 706 s each on 16 vCPUs (AMD EPYC, Intel Xeon).", "r²SCAN+rVV10 single point on a slab in our DFT code, with a search for lower electronic states, 2 runs (72 to 86 atoms): 122 to 155 s each on 16 vCPUs (AMD EPYC).", "optB88-vdW single point on a slab in our DFT code, with a search for lower electronic states, 2 runs (72 to 86 atoms): 38 to 108 s each on 16 vCPUs (AMD EPYC, Intel Xeon).", "RPBE single point on a slab in our DFT code, with a search for lower electronic states, 2 runs (72 to 86 atoms): 29 to 66 s each on 16 vCPUs (AMD EPYC).", "searches for saddles and their ends with a learned potential, and not DFT (86 atoms): 15 s on one shared H100.", "rev-vdW-DF2 force constants of an adsorbate by finite differences in our DFT code, 3 runs (86 atoms): 570 to 1,155 s each on 16 vCPUs (AMD EPYC, Intel Xeon)."]}